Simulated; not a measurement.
{"formula": "Bi3SbS6", "space_group": "Cmc2_1", "property": "piezoelectric response", "method": {"name": "r²SCAN+rVV10, from the Berry phases and stresses of strained cells, the Born charges and the vibrations at Γ, at 0 K, with the response to a field in r²SCAN", "program": "dft", "known_error": "In our tests of r²SCAN on three crystals like wurtzite, d₃₃ was 2 to 20% from the measured one, and a soft crystal's coefficients, or those whose electrons' and atoms' parts largely cancel, can be much further off."}, "notes": ["The values leave out spin–orbit coupling.", "The remaining notes are on the crystal's structure and ground state.", "Without spin–orbit coupling, the gap in r²SCAN+rVV10 of a compound of Pb, Bi or Po can be far wider than the real one, as it is in PbTe and Bi₂Te₃.", "With spin–orbit coupling a gap in r²SCAN+rVV10 is usually too narrow, so it needn't be nearer the real one than the gap without."], "structure": {"cell": {"a": 10.913, "b": 13.848, "c": 6.943}, "sites": [["Bi", "4a", 0, 0.1066, 0], ["Bi", "8b", 0.1926, 0.39, 0.0268], ["Sb", "4a", 0, 0.3297, 0.5851], ["S", "4a", 0, 0.2652, 0.2098], ["S", "4a", 0, 0.476, 0.8389], ["S", "8b", 0.1613, 0.2376, 0.7574], ["S", "8b", 0.1724, 0.0297, 0.2379]], "relaxed_in": "r²SCAN+rVV10", "starting_structure": "a calculated one from the Alexandria database"}, "values": {"largest_longitudinal_e_C_per_m2": null, "largest_longitudinal_d_pC_per_N": null, "largest_shear_d_pC_per_N": null, "size_of_hydrostatic_d_pC_per_N": null, "largest_longitudinal_g_mV_m_per_N": null, "largest_thickness_coupling_k2_percent": null, "largest_shear_thickness_coupling_k2_percent": null, "largest_clamped_film_e31f_C_per_m2": null, "largest_harvesting_figure_GPa": null, "e_C_per_m2": null, "d_pC_per_N": null}, "ground_state": {"method": "r²SCAN+rVV10", "program": "dft", "energy_above_hull_meV_per_atom": 92, "magnetic_order": "none"}, "notes_on_the_results": {"notes": ["No reliable coefficients were found. A vibration at Γ is imaginary, at 39i cm⁻¹, so in r²SCAN+rVV10 the crystal would distort, unless zero-point motion or heat holds it. The response to a strain is given only at a minimum. That vibration's kinetic energy is 55% Sb, 29% S and 16% Bi. Moving the atoms along the vibration at 39i cm⁻¹ would lower the space group to P2_1.", "The remaining notes are on the crystal's structure and ground state.", "Another structure of this formula, one from Alexandria in space group P2_1/m, lies 60 meV per atom below the crystal."]}, "run_times": {"this_property": ["r²SCAN+rVV10 finite-difference Γ-point phonons with their ground state (20 atoms, 36 k-points): 3.4 min on 16 vCPUs (Intel Xeon).", "r²SCAN DFPT permittivity and Born charges with their ground state (20 atoms, 36 k-points, further k-points of its own for the field's response): 99 s on 16 vCPUs (Intel Xeon).", "Together these used 81 vCPU-minutes."]}}